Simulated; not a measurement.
{"formula": "C", "space_group": "Fd-3m", "property": "the gap in a hybrid whose share of exact exchange follows the crystal's screening", "method": {"name": "a dielectric-dependent hybrid, starting from the crystal as relaxed in r²SCAN", "program": "dft", "run_in": "DD-r²SCANH", "in_general": "DD-r²SCANH is r²SCAN with a share 1/ε∞ of exact exchange at every range. Elements beyond Ni bring spin–orbit coupling, except beside some lanthanides. Zero-point motion, narrowing wide gaps by up to 1 eV, is omitted. Allowing for both, over 39 solids (Riemelmoser et al., 2026, Nat. Commun. 17, 8323) its mean error was 0.1 eV for gaps under 4.5 eV and 0.4 above. HSE06 rivals it only below 2 eV. The DFT code gives the permittivity and the levels, and our own scripts find the band edges among them.", "caveats": ["This hybrid has no fitted number, but its authors chose r²SCAN as its base by agreement with measured band gaps, and this crystal may have been among those compared."]}, "notes": ["The DFT code calculated the crystal as relaxed in r²SCAN, with no atom moved, in the dielectric-dependent hybrid DD-r²SCANH, which here is r²SCAN with 17.3% exact exchange at every range.", "That share is the inverse of the electronic permittivity, which by perturbation theory in r²SCAN is 5.78."], "structure": {"origin_choice": 2, "cell": {"a": 3.56}, "sites": [["C", "8a", 0.125, 0.125, 0.125]], "relaxed_in": "r²SCAN", "starting_structure": "a measured one from the Crystallography Open Database"}, "values": {"band_gap_by_DD-r²SCANH_in_eV": 5.59, "excess_of_the_least_direct_gap_over_the_band_gap_by_DD-r²SCANH_in_eV": 1.65, "electronic_permittivity_by_r²SCAN": 5.78}, "notes_on_the_results": {"notes": ["Band gap in DD-r²SCANH, without spin–orbit coupling: 5.59 eV, indirect, from Γ to a point near k = (0.72, 0, 0). The least direct gap is 7.24 eV, at Γ. Here k is in the reciprocal axes of the conventional cell."]}, "run_times": {"this_calculation": ["r²SCAN DFPT permittivity and Born charges with their ground state (2 atoms, 9×9×9 k-mesh, 10×10×10 k-mesh for the field's response in a reduced basis): 5 s on 4 vCPUs (Intel Xeon).", "r²SCAN-based global hybrid single point with band energies (2 atoms, 432 k-points, bands at 2 k-points): 2 s on 16 vCPUs (Intel Xeon).", "Together these used 52 vCPU-seconds."]}}